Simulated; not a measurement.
{"material": "amorphous Si₇₇Al₁₃La₁₀ oxide", "nominal_atomic_percent": {"Al": 4.51, "La": 3.47, "O": 65.34, "Si": 26.69}, "how_its_cells_were_made": "The learned potential PET-MAD-S 1.6 cooled 6 melts of about 101 atoms (starting temperature 4000 to 4500 K) at 88 to 99 K/ps, with its pressure corrected to DFT's, to 45% of their starting temperature, and then to 300 K in a few ps. VASP, in r²SCAN+rVV10 without spin, then relaxed each glass's atoms and volume at 0 K. Springs kept the hot anions from pairing. So fast a quench leaves more disorder than a real glass has, and the composition may really crystallise or unmix.", "cells": 6, "density": {"method": "The volume that VASP's r²SCAN+rVV10 gave after the learned potential's quench.", "known_error": "It was 4% from the measured density (root mean square) in 45 oxide glasses and dense films.", "caution": "Some of these results are doubtful; see the notes after them.", "g_per_cm3": 2.81, "notes_on_the_results": {"caution": ["In cell 5, 8.2% of the volume lies over 2.2 Å from any atom, where another cell of this glass has 1%. Such holes can put the density, the conductivity and the dielectric constants far under a dense film's."]}}, "thermal_conductivity": {"method": "Calculated by the harmonic theory of Allen and Feldman, in r²SCAN+rVV10 without spin, by our plane-wave PAW DFT code. That relaxed each cell's atoms again at its volume, to 0.003 eV/Å, and found its force constants by perturbation theory, at 500 eV and Γ. They were interpolated to 4×4×4 wavevectors, with the long-ranged forces of the Born charges. A mode's diffusivity sums its couplings to the others by the heat flux, and we gave that sum's delta function a Gaussian's standard deviation of 1.4 to 1.5 meV, which is four spacings of the lower half of the modes. The modes have Bose–Einstein statistics, and the structure is frozen at every temperature. Anharmonicity, the long free paths of sound waves, any electrons' heat and a film's interfaces are left out.", "known_error": "It usually reads low, and it failed its check on films. For about 55 bulk oxide glasses at room temperature, it gave a median 0.8 of the measured value, and 0.65 to 1.1 for eight in ten. About a quarter of those were measured as diffusivities, which we multiplied by our own heat capacities. For 19 oxide and nitride films the median was 0.8 too, but that range was 0.5 to 1.6, and it predicted the changes between one laboratory's films no better than assuming none. In–Zn and In–Ga–Zn oxides read 0.45 to 0.75, and no oxide of Hf or Zr could be checked. Other temperatures are nearly unchecked, and the cold values can be much lower still, as Si₃N₄'s was at 100 K.", "numerical_tests": "In tests on three to fourteen oxide cells each, other k-points, a higher cutoff or HSE06 moved the value at 300 K by under 2%. Twice the atoms moved Al₂O₃'s by 2%, and SiO₂'s by −1 ± 8%. VASP's force constants, with our own sum, agreed within 3% in two cells.", "at_300_k_w_per_m_k": 0.816, "its_standard_error_over_the_cells": 0.02, "by_cell_at_300_k_w_per_m_k": {"1": 0.791, "2": 0.739, "3": 0.872, "4": 0.84, "5": 0.791, "6": 0.861}, "thermal_diffusivity_at_300_k_mm2_per_s": 0.454, "by_temperature_w_per_m_k": {"100 K": 0.398, "150 K": 0.557, "200 K": 0.671, "250 K": 0.753, "300 K": 0.816, "400 K": 0.902, "500 K": 0.956, "600 K": 0.992}}, "minimum_thermal_conductivity": {"method": "Cahill and Pohl's formula, for comparison, with the speeds of sound from Voigt's averages of VASP's r²SCAN+rVV10 elastic constants. For those a learned potential proposed how the ions follow a strain.", "known_error": "For about 75 oxides and nitrides, the value at 300 K was a median 1.0 times the measured one, and 0.7 to 1.6 for eight in ten. Such cells' Young's moduli average about a fifth under the measured ones, so the speeds are probably a tenth low.", "longitudinal_and_transverse_speeds_km_per_s": [5.55, 3.22], "at_300_k_w_per_m_k": 1.0, "at_high_temperature_w_per_m_k": 1.1}, "thermodynamics": {"method": "Our harmonic sums over the same r²SCAN+rVV10 modes of our DFT code, at constant volume.", "known_error": "They weren't checked against measurements. They leave out anharmonicity, expansion, the glass transition and the configurational entropy.", "heat_capacity_j_per_g_k": {"100 K": 0.237, "150 K": 0.367, "200 K": 0.476, "250 K": 0.566, "300 K": 0.641, "400 K": 0.754, "500 K": 0.83, "600 K": 0.882}, "vibrational_entropy_at_300_k_j_per_k_and_mole_of_atoms": 15.1, "zero_point_energy_mev_per_atom": 98.6}, "vibrations": {"method": "Our sums over the same harmonic r²SCAN+rVV10 modes and Allen–Feldman diffusivities of our DFT code, with the cells pooled. A participation ratio is 1 where all atoms share a mode's energy equally.", "known_error": "They weren't checked against measurements. In four cells of various glasses, VASP's wavenumbers agreed within about 5 cm⁻¹ (root mean square). So small a cell describes the lowest band poorly, and overstates a localised mode's participation ratio.", "columns": ["per cent of the modes", "their mean diffusivity in mm²/s", "per cent of the conductivity at 300 K", "their mean participation ratio at Γ", "per cent of the infrared intensity at Γ, by the Born charges of every cell"], "by_wavenumber_per_cm": {"0 to 100": [6.9, 0.747, 18.2, 0.26, 0.4], "100 to 200": [12.4, 0.608, 25.9, 0.44, 1.2], "200 to 300": [12.4, 0.503, 19.8, 0.47, 1.7], "300 to 400": [12.9, 0.424, 15.5, 0.47, 4.9], "400 to 500": [12.0, 0.324, 9.7, 0.45, 10.9], "500 to 600": [6.1, 0.251, 3.2, 0.37, 3.8], "600 to 700": [5.4, 0.303, 2.8, 0.33, 4.2], "700 to 800": [6.8, 0.237, 2.2, 0.27, 6.2], "800 to 900": [4.8, 0.128, 0.7, 0.18, 7.7], "900 to 1000": [4.7, 0.095, 0.3, 0.1, 15.8], "1000 to 1100": [8.2, 0.195, 0.9, 0.19, 28.4], "1100 to 1200": [5.9, 0.263, 0.7, 0.17, 12.0], "1200 to 1300": [1.5, 0.226, 0.1, 0.07, 2.8]}}, "dielectric_response": {"method": "Perturbation theory in r²SCAN+rVV10 by our DFT code, on a shifted 2×2×2 mesh, with the ions' part from the harmonic modes at Γ. One soft mode can dominate that part in a cell, so these are medians over every cell.", "known_error": "These weren't themselves checked against measurements. In 356 oxide cells both constants were a median 2% above those of a method in VASP, whose static constant erred by about 25% against measured oxides. That one was 1.6 to 1.8 times too high for five of nine films with much La or Zr, and only 0.4 to 0.6 of the four highest measured constants, those of Nb₂O₅, SrTa₂O₆, LaLuO₃ and a bismuth borate.", "electronic_dielectric_constant": 2.44, "static_dielectric_constant": 5.69, "mean_born_charges_e": {"Al": 2.71, "La": 3.74, "O": -1.7, "Si": 3.22}}, "run_times": ["r²SCAN+rVV10 relaxation, perturbation theory with a field and Allen–Feldman sums in our DFT code, 6 runs (101 atoms): 404 to 479 s each on 16 vCPUs (AMD EPYC)."]}